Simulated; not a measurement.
{"formula": "Cs3Ac2NpSe6", "space_group": "C2/m", "property": "effective masses", "method": {"name": "r²SCAN+rVV10 without spin–orbit coupling or phonons, as the bare bands' conductivity masses, averaged over each edge's carriers at 300 K", "program": "The DFT code and BoltzTraP2 26.3.1"}, "notes": ["A carrier's mass is the harmonic mean over directions.", "The distance to the next band is the least at one k-point, among the states within 0.1 eV of the edge.", "The masses are averaged over magnetic domains.", "The moments are held in their order, which a real crystal may have lost at 300 K. Another order, even of nearly the same energy, can halve or double a heavy mass.", "In reality an actinide's 5f bands are much changed by spin–orbit coupling and by correlation, which are left out, so the figures for any edge that is made of them are only a rough guide.", "The remaining notes are on the crystal's structure and ground state.", "A partly filled 5f shell has several states in r²SCAN, and a calculation can end in one that is up to 0.1 eV per atom above the lowest, with another gap and another ranking of the magnetic orders.", "The ground state's moments on neptunium are the spins alone, without the orbital moments that spin–orbit coupling brings. The real moments on neptunium, and their order, may be quite different, or they may vanish.", "r²SCAN puts the filled 5f levels of neptunium too high and the empty ones too low, so the real gap may be much wider than r²SCAN's.", "With spin–orbit coupling a gap in r²SCAN+rVV10 is usually too narrow, so it needn't be nearer the real one than the gap without.", "r²SCAN+rVV10 can choose the wrong magnetic order, or give one to a crystal that really has none."], "caution": "Some of these results are doubtful; see the notes after them.", "values": {"electron_mass_mₑ": 0.54, "electron_masses_by_direction_mₑ": {"at 5° from a": 0.5, "along b": 0.52, "at 5° from the normal to the ab plane": 0.61}, "electron_density_of_states_mass_mₑ": 1.3, "effective_density_of_conduction_states_at_300_K_per_cm3": 3.6e+19, "distance_to_the_next_conduction_band_of_its_spin_eV": 0.19, "hole_mass_mₑ": 9.8, "hole_masses_by_direction_mₑ": {"along b": 5.0, "at 6° from the normal to the bc plane": 15, "at 6° from c": 26}, "hole_density_of_states_mass_mₑ": 6.7, "effective_density_of_valence_states_at_300_K_per_cm3": 4.4e+20, "distance_to_the_next_valence_band_of_its_spin_eV": 0.01}, "structure": {"cell": {"a": 7.821, "b": 13.545, "c": 8.738, "beta": 107.34}, "sites": [["Cs", "2a", 0, 0, 0], ["Cs", "4g", 0, 0.3309, 0], ["Ac", "4h", 0, 0.1663, 0.5], ["Np", "2d", 0, 0.5, 0.5], ["Se", "4i", 0.2448, 0, 0.6969], ["Se", "8j", 0.2257, 0.3397, 0.6955]], "relaxed_in": "r²SCAN+rVV10", "starting_structure": "a calculated one from the Alexandria database"}, "ground_state": {"method": "r²SCAN+rVV10", "program": "dft", "energy_above_hull_meV_per_atom": 6, "magnetic_order": "antiferromagnetic"}, "notes_on_the_results": {"notes": ["The gap of these bands, 1.32 eV, is well under HSE06's, 2.29, so their edges may be other states than the real ones, or have other shapes.", "The magnetic cell is twice as large as the crystal's primitive cell. That folds the bands, so the next band can be the same one, brought from another wavevector.", "The remaining notes are on the crystal's structure and ground state.", "The ground state's band edges weren't searched for again with spin–orbit coupling, so its gap with that may be too wide."], "on_the_method": {"known_error": "We have no test on magnets or on bands as narrow as its holes', whose masses depend strongly on the functional, and whose real carriers often hop as small polarons."}}, "run_times": {"this_property": ["r²SCAN+rVV10 single point with band energies, 6 runs (24 atoms, 64 k-points, spin-polarised): from 15 min (bands at 38 k-points) to 32 min (bands at 268 k-points) on 16 vCPUs (Intel Xeon), summing to 2.5 h.", "BoltzTraP2, band interpolation and Boltzmann transport (24 atoms, 18 bands, 700 irreducible k-points): 27 s on 4 vCPUs (Intel Xeon).", "Together these used 40 vCPU-hours."]}}